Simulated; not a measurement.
{"formula": "C20H12F6O4", "space_group": "P-1", "property": "relaxed structure and formation energy", "method": {"name": "r²SCAN+rVV10", "program": "dft", "known_error": "On molecular and organic crystals with hydrogen in our tests, none with a Hubbard U, it put 14 formation energies 0.1 eV per atom below their measured enthalpies, and made volumes 5% too small, on average. Its competing phases and elements may have used any of our builds. Put on one zero, their energies agreed within 0.13 meV per atom in nine of ten, but about one magnetic run in fifty ended in another state."}, "notes": ["A learned potential took the relaxation's first steps, and DFT finished it. No distortion of lower symmetry was looked for, except any that an order of spins or orbitals brings, so the crystal may be unstable against one.", "The hull is built from a list of measured and predicted phases of these elements, in the same method. Most of those were relaxed by a learned potential and then loosely by DFT, which in a few left the potential's cell as it was.", "The formation energy leaves out zero-point energy, which matters with so much hydrogen.", "The cohesive energy is relative to free atoms, and not to free molecules.", "An organic compound can lie far above the hull and still keep, since its bonds change only over high barriers.", "The groups are judged by their atoms' distances, and leave out bonds to metals.", "A label such as C1 counts that element's sites, in the structure's order.", "The formation energy is relative to graphite, H₂ molecules, O₂ molecules and F₂ molecules.", "Our list of phases has no other structure of this formula, so none was compared.", "In a crystal of molecules, the gap in r²SCAN+rVV10 was typically 35 to 45% narrower than by G₀W₀ in our tests."], "values": {"formation_energy_eV_per_atom": -0.446, "energy_above_hull_meV_per_atom": 333, "cohesive_energy_eV_per_atom": 5.18, "band_gap_eV": 2.24, "gap_is_direct": true, "least_direct_gap_eV": 2.24, "density_g_per_cm3": 1.74, "volume_Å3_per_atom": 9.76, "magnetic_order": "none", "covalent_groups_of_non_metals_per_formula_unit": {"C20H12F6O4": 1}, "dimensions_of_bonding": 0, "is_polar": false, "nearest_neighbours_Å": {"C–H": 1.08, "C–O": 1.22, "C–F": 1.33, "C–C": 1.35}, "neighbours": {"C1, C2 and C4": "1 F at 1.33 to 1.35 Å and 2 C at 1.38 to 1.39 Å", "C3": "2 O at 1.22 and 1.35 Å and 1 C at 1.47 Å", "C5, C6, C8 and C9": "1 H at 1.08 Å and 2 C at 1.35 to 1.47 Å (C–C–C 118 to 126°)", "C7": "2 H at 1.09 and 1.10 Å (107° apart), 1 O at 1.43 Å and 1 C at 1.50 Å (O–C–C 110°)", "C10": "3 C (2 at 1.39 and 1 at 1.50 Å)", "H1, H2, H3, H4, H5 and H6": "1 C at 1.08 to 1.10 Å", "O1": "1 C at 1.22 Å", "O2": "2 C at 1.35 and 1.43 Å (114° apart)", "F1, F2 and F3": "1 C at 1.33 to 1.35 Å"}, "lowest_mixture_of_other_formulas": [{"formula": "(H3O)(HF)F", "space_group": "P2_1/c", "share_of_atoms": 0.5, "formation_energy_eV_per_atom": -1.46, "structure_is_from": "the Materials Project"}, {"formula": "C", "share_of_atoms": 0.464}, {"formula": "CO2", "space_group": "Pa-3", "share_of_atoms": 0.036, "formation_energy_eV_per_atom": -1.384, "structure_is_from": "the Materials Project"}], "energy_above_that_mixture_meV_per_atom": 333}, "measured": ["Measured at 203 K: a = 3.934 Å, b = 9.978 Å, c = 12.089 Å, α = 106.49°, β = 98.19° and γ = 98.82° (Mori and Matsumoto, Crystal Growth & Design, 2007; COD 4504001). The relaxed volume is 7.0% smaller. In the measured cell, the relaxed fractional coordinates put every atom within 0.20 Å of its measured place.", "Measured: volume 10.50 Å³/atom (203 K, diffraction)."], "structure": {"cell": {"a": 3.726, "b": 9.757, "c": 12.013, "alpha": 105.47, "beta": 99.32, "gamma": 96.27}, "sites": [["C", "2i", 0.0261, 0.3034, 0.4365], ["C", "2i", 0.0456, 0.6783, 0.6752], ["C", "2i", 0.0487, 0.2438, 0.9113], ["C", "2i", 0.1379, 0.8224, 0.5475], ["C", "2i", 0.2068, 0.3601, 0.8691], ["C", "2i", 0.2761, 0.782, 0.7678], ["C", "2i", 0.3255, 0.9818, 0.1453], ["C", "2i", 0.3664, 0.9295, 0.6388], ["C", "2i", 0.4364, 0.481, 0.937], ["C", "2i", 0.4356, 0.9083, 0.7497], ["H", "2i", 0.1084, 0.0304, 0.1047], ["H", "2i", 0.1309, 0.3441, 0.775], ["H", "2i", 0.325, 0.7642, 0.8538], ["H", "2i", 0.4842, 0.9412, 0.0777], ["H", "2i", 0.4859, 0.0267, 0.6228], ["H", "2i", 0.4643, 0.4436, 0.1073], ["O", "2i", 0.0958, 0.237, 0.0123], ["O", "2i", 0.1638, 0.8627, 0.179], ["F", "2i", 0.0628, 0.8388, 0.4389], ["F", "2i", 0.1166, 0.4418, 0.3079], ["F", "2i", 0.2526, 0.4019, 0.5262]], "relaxed_in": "r²SCAN+rVV10", "before_relaxation": {"source": "a measured one from the Crystallography Open Database", "space_group": "P-1", "cell": {"a": 3.934, "b": 9.978, "c": 12.089, "alpha": 106.49, "beta": 98.19, "gamma": 98.82}, "sites": [["C", "2i", 0.0248, 0.297, 0.4335], ["C", "2i", 0.0466, 0.6836, 0.6746], ["C", "2i", 0.0668, 0.2417, 0.9116], ["C", "2i", 0.1385, 0.8268, 0.5524], ["C", "2i", 0.2108, 0.3592, 0.8704], ["C", "2i", 0.278, 0.7847, 0.767], ["C", "2i", 0.3149, 0.9819, 0.1444], ["C", "2i", 0.3701, 0.9317, 0.6432], ["C", "2i", 0.4332, 0.4799, 0.9378], ["C", "2i", 0.4405, 0.91, 0.7513], ["H", "2i", 0.1289, 0.0255, 0.1151], ["H", "2i", 0.1416, 0.349, 0.7902], ["H", "2i", 0.3262, 0.7693, 0.8403], ["H", "2i", 0.4436, 0.9502, 0.0813], ["H", "2i", 0.4779, 0.0162, 0.6318], ["H", "2i", 0.4899, 0.4546, 0.1005], ["O", "2i", 0.1348, 0.2316, 0.0084], ["O", "2i", 0.1621, 0.8614, 0.1762], ["F", "2i", 0.0646, 0.8445, 0.4459], ["F", "2i", 0.117, 0.4369, 0.3104], ["F", "2i", 0.2534, 0.3955, 0.5231]]}}, "notes_on_the_results": {"notes": ["Its volume ends 7% smaller than in the measured structure from which it began. The calculation leaves out thermal and zero-point expansion.", "The strongest bonds, judged by their lengths, form separate C₂₀H₁₂O₄F₆ groups, and the shortest contact between those is H–H at 2.33 Å. Between atoms other than H it is F–F at 2.78 Å.", "No moments survive from a start with parallel spins.", "The band gap is direct, at Γ. The valence bands are as high at the zone-boundary point k = (0, 0.5, 0), to within 0.01 eV. The conduction bands are as low at the zone-boundary point k = (0, 0, 0.5), to within 0.01 eV. Here k is in the reciprocal axes of the conventional cell."]}, "run_times": {"relaxation_and_ground_state": ["The learned potential PET-MAD, first guess at the structure, which DFT may not use (42 atoms): 33 s on 4 vCPUs (AMD EPYC).", "r²SCAN+rVV10 single point (42 atoms, 24 k-points, spin-polarised): 14 s on 16 vCPUs (AMD EPYC).", "r²SCAN+rVV10 relaxation, 3 runs (42 atoms): from 9 s (24 k-points, 2 steps) to 49 s (24 k-points, 17 steps) on 16 vCPUs (AMD EPYC), summing to 78 s.", "r²SCAN+rVV10 single point with band energies, 2 runs (42 atoms, 24 k-points): 11 s (bands at 45 k-points) and 23 s (bands at 103 k-points) on 16 vCPUs (AMD EPYC).", "Together these used 36 vCPU-minutes."]}}